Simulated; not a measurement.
{"material": "amorphous SiO₂/largely crystalline HfO₂ with an oxide layer of 75% Ge and 25% Pa", "family": "dipole layers between amorphous silica and largely crystalline hafnia", "design": {"dopant": "Pa", "codopant": "Ge", "share": 75}, "added_cations_1e14_per_cm2": {"Ge": 5.44, "Pa": 1.81}, "method": "Learned potentials made this structure. NEP89 quenched the two films, and PET-MAD relaxed them, and then, with every mass set to 25 u, melted the middle of the stack at 5000 K, held it at 3200 K for 4.5 ps, cooled it to 1400 K in 9 ps and then to 100 K, and relaxed it. r²SCAN at 500 eV (PAW, Γ point, dipole correction) then relaxed it for up to 12 steps, towards 0.12 eV/Å. Atoms tagged 0 stayed where the potentials put them, and those tagged 2 moved as one body. The undoped stacks' and crystalline oxides' values were calculated beforehand in the DFT code, with the same PAW files. A threshold shift is the vacuum step of a blank, which is the same stack with a layer of HfO₂, less this stack's.", "check_against_measurements": "This method missed its check: for six elements, differences between mean shifts were 0.32 V off, where 0.25 was allowed and predicting no change gives 0.44. That supports a large change's direction, and not its size. The other quantities are unchecked. No measured shift was compared for Ge. No measured shift was compared for Pa.", "limits": "There is no silicon channel, gate metal or fixed charge, and the layer was put at the interface by hand. The potentials have no explicit long-range electrostatics. PET-MAD's energies favour large dipoles more than r²SCAN's do, so it probably exaggerates differences between layers. The slab's free faces can set its gap. The melt's height is fixed by an assumed volume for each oxide, which the added thickness mostly repeats.", "note": "This is one small glass. Its step scatters from glass to glass by 0.6 to 1.2 V, depending on the layer, so only the mean of many is a prediction. A state's shares are as the DFT code divides it among the atoms, and another division would give other shares.", "zero_of_the_shifts": "The blank only adds HfO₂ to HfO₂, which should shift nothing, yet its vacuum step lies 0.26 ± 0.05 V from that of the stack with no layer, for an unknown cause. So the zero of these shifts is unsure by about that much, and those from the blank were mostly more negative than the measured ones. This layer's mean shift is negative from the blank and positive from the stack with no layer, so the calculation doesn't show which way it moves a threshold.", "threshold_shift_of_all_cells_V": {"mean": -0.126, "standard_error": 0.066, "cells": 125, "mean_from_the_stack_with_no_layer": 0.135}, "r2SCAN": {"vacuum_step_hafnia_less_silica_eV": -1.571, "slab_gap_eV": 2.847, "highest_filled_state_shares": {"O": 0.95, "Si": 0.01, "Hf": 0.03, "Ge": 0.01, "Pa": 0.01}, "lowest_empty_state_shares": {"O": 0.1, "Si": 0.0, "Hf": 0.01, "Ge": 0.0, "Pa": 0.89}, "threshold_shift_V": 0.774, "largest_force_left_eV_per_angstrom": 0.107, "dopants": {"Ge": {"effective_coordination_number": 4.17, "oxygen_bond_angstrom": 1.773, "share_of_its_oxygens_on_Si": 0.29, "share_of_its_oxygens_on_Hf": 0.62}, "Pa": {"effective_coordination_number": 4.96, "oxygen_bond_angstrom": 2.149, "share_of_its_oxygens_on_Si": 0.18, "share_of_its_oxygens_on_Hf": 0.73}}, "Si_O_Si_bridges": 42, "oxygens_on_one_Si": 12, "O_O_bonds": 0}, "structure_from_the_learned_potentials": {"cell_angstrom": [10.5, 10.5, 29.0], "elements": "O Si O O Si O O O Si O O O Si Si O O Si O O Si Si Si O O O O O O O Si Si O O Si O Si Si O Si O O O O O O O Si O O Si O Si O Si O Si O O O Si O O O Si O O Si Si O O O O O O Hf O O Hf O Hf O Hf O O Hf O O O O O O Hf O O Hf Hf O O Hf O Hf O O O O O O Hf Hf Hf O Hf O Hf Hf O Hf O O O O Hf O O O Hf Hf O O Hf O O O Hf O O Hf O O O Hf O O O Ge O O O O O O Ge O O O Ge O O O Ge O O Ge Ge O O Pa Pa O", "tags": "1110100111100111100000000110110111001101000010001111101001101001000010112221222212112121221121211111221121111122211211221122122112221211122212211111111111111111111111111", "positions_angstrom": [[1.686, 9.152, 11.276], [0.093, 9.4, 11.625], [5.998, 6.228, 8.957], [5.727, 4.44, 7.187], [5.756, 0.345, 10.992], [9.86, 3.636, 5.787], [4.069, 10.345, 7.526], [7.667, 7.776, 10.346], [0.676, 1.606, 11.602], [6.87, 3.858, 9.544], [5.823, 9.255, 11.248], [3.89, 1.062, 5.183], [5.192, 7.603, 5.971], [8.918, 3.126, 14.85], [1.252, 4.485, 9.72], [3.361, 5.586, 8.763], [1.779, 5.828, 8.983], [2.062, 2.992, 5.536], [9.553, 6.292, 5.945], [6.739, 4.906, 8.344], [4.602, 10.347, 5.98], [10.162, 10.208, 6.413], [0.714, 2.523, 7.723], [4.682, 3.587, 5.099], [3.867, 2.398, 7.442], [7.364, 8.033, 13.071], [2.121, 1.653, 12.287], [0.279, 1.008, 5.616], [8.983, 2.36, 9.17], [8.543, 8.632, 9.292], [3.622, 2.554, 5.822], [1.483, 6.955, 10.106], [8.041, 2.133, 13.906], [6.648, 7.892, 11.611], [6.201, 0.14, 6.148], [4.479, 6.776, 8.815], [2.558, 7.78, 11.004], [0.68, 1.236, 10.037], [4.22, 1.172, 8.468], [5.926, 3.384, 12.768], [7.399, 4.626, 5.211], [4.439, 8.884, 5.273], [8.222, 4.952, 7.658], [5.248, 6.187, 5.176], [3.149, 1.553, 9.62], [1.017, 6.368, 7.652], [5.783, 4.693, 5.594], [9.318, 7.638, 8.281], [0.5, 5.519, 12.233], [0.209, 4.556, 10.96], [7.042, 1.009, 11.724], [7.185, 2.411, 12.545], [10.358, 0.396, 12.276], [8.778, 4.847, 6.111], [10.185, 8.443, 12.872], [7.301, 9.563, 6.651], [8.658, 9.953, 5.872], [0.16, 3.114, 11.68], [5.559, 0.846, 9.417], [10.303, 7.266, 7.036], [8.204, 3.223, 11.636], [10.142, 0.188, 7.967], [4.367, 7.405, 7.342], [8.353, 3.541, 10.095], [7.586, 9.566, 8.253], [0.325, 8.695, 6.383], [10.347, 1.604, 8.734], [0.586, 2.57, 6.108], [9.311, 4.856, 10.193], [6.732, 8.081, 6.248], [9.633, 9.323, 10.302], [3.891, 7.79, 9.983], [8.715, 9.423, 21.887], [5.215, 6.7, 22.086], [1.716, 8.175, 23.472], [5.402, 7.73, 18.731], [3.457, 1.779, 23.895], [10.462, 0.338, 22.365], [5.208, 4.171, 21.889], [10.462, 5.587, 22.372], [9.596, 2.705, 18.765], [5.218, 8.174, 23.476], [4.736, 2.233, 18.771], [2.91, 7.512, 16.723], [6.963, 0.336, 22.373], [3.417, 0.054, 20.307], [6.961, 1.776, 23.901], [0.053, 0.279, 20.18], [10.465, 9.47, 23.839], [1.713, 6.7, 22.084], [1.829, 1.877, 16.574], [8.642, 4.022, 19.785], [1.712, 1.451, 22.08], [7.012, 5.456, 20.225], [8.709, 2.923, 23.476], [1.787, 9.359, 19.826], [1.646, 10.234, 18.007], [4.985, 4.116, 15.072], [5.016, 9.488, 19.583], [8.009, 4.447, 15.07], [1.71, 2.922, 23.473], [6.968, 9.47, 23.849], [1.733, 2.893, 19.302], [4.368, 1.666, 16.062], [3.465, 7.03, 23.895], [0.067, 8.232, 19.474], [6.932, 10.21, 20.07], [5.364, 3.803, 19.818], [8.853, 8.35, 14.282], [3.553, 6.409, 18.236], [10.462, 1.776, 23.897], [3.463, 5.587, 22.37], [8.714, 6.701, 22.085], [3.021, 0.093, 16.552], [3.155, 3.368, 15.789], [8.712, 1.453, 22.083], [6.877, 6.476, 18.388], [8.567, 10.052, 15.128], [3.467, 9.473, 23.847], [10.466, 7.028, 23.9], [8.757, 5.389, 18.181], [0.607, 1.602, 18.305], [5.22, 9.421, 21.89], [5.213, 1.449, 22.087], [3.338, 5.106, 20.19], [8.716, 8.174, 23.473], [6.962, 5.586, 22.374], [4.471, 6.572, 14.377], [1.481, 5.849, 18.566], [3.462, 0.337, 22.37], [6.953, 4.219, 23.85], [1.719, 9.422, 21.886], [9.455, 7.452, 16.016], [5.209, 2.924, 23.475], [7.058, 2.867, 20.015], [3.135, 7.988, 19.586], [8.833, 9.63, 19.615], [8.704, 4.173, 21.892], [6.967, 7.026, 23.901], [1.71, 4.171, 21.89], [2.799, 7.558, 14.712], [10.455, 4.218, 23.846], [3.458, 4.222, 23.847], [5.234, 5.181, 18.401], [1.639, 4.508, 19.913], [2.789, 9.534, 14.933], [3.078, 4.698, 17.071], [1.122, 6.388, 14.798], [6.823, 0.545, 17.079], [2.932, 7.115, 12.438], [8.247, 8.012, 18.57], [5.615, 1.779, 17.338], [9.251, 2.139, 16.121], [5.784, 6.518, 11.738], [9.406, 0.089, 17.863], [6.459, 4.548, 15.908], [4.511, 10.199, 17.802], [10.371, 3.699, 14.422], [2.525, 4.181, 14.012], [3.443, 2.112, 11.255], [3.687, 3.839, 11.388], [6.617, 6.188, 16.442], [8.449, 0.618, 16.479], [0.934, 4.96, 13.831], [10.47, 5.075, 20.323], [4.555, 0.948, 11.884], [4.579, 5.142, 12.848], [10.232, 6.888, 17.809], [6.635, 3.226, 17.068]]}, "structure_after_r2SCAN": {"cell_angstrom": [10.5, 10.5, 29.0], "elements": "O Si O O Si O O O Si O O O Si Si O O Si O O Si Si Si O O O O O O O Si Si O O Si O Si Si O Si O O O O O O O Si O O Si O Si O Si O Si O O O Si O O O Si O O Si Si O O O O O O Hf O O Hf O Hf O Hf O O Hf O O O O O O Hf O O Hf Hf O O Hf O Hf O O O O O O Hf Hf Hf O Hf O Hf Hf O Hf O O O O Hf O O O Hf Hf O O Hf O O O Hf O O Hf O O O Hf O O O Ge O O O O O O Ge O O O Ge O O O Ge O O Ge Ge O O Pa Pa O", "tags": "1110100111100111100000000110110111001101000010001111101001101001000010112221222212112121221121211111221121111122211211221122122112221211122212211111111111111111111111111", "positions_angstrom": [[1.71, 9.269, 11.156], [0.121, 9.47, 11.56], [6.0, 6.226, 8.959], [5.727, 4.44, 7.187], [5.761, 0.329, 10.997], [9.86, 3.636, 5.787], [4.069, 10.345, 7.526], [7.688, 7.769, 10.327], [0.678, 1.671, 11.634], [6.836, 3.818, 9.514], [5.844, 9.242, 11.262], [3.89, 1.062, 5.183], [5.192, 7.603, 5.971], [8.888, 3.126, 14.877], [1.25, 4.538, 9.776], [3.353, 5.596, 8.79], [1.769, 5.859, 8.993], [2.062, 2.992, 5.536], [9.553, 6.292, 5.945], [6.739, 4.906, 8.344], [4.602, 10.347, 5.98], [10.162, 10.208, 6.413], [0.714, 2.523, 7.723], [4.682, 3.587, 5.099], [3.867, 2.398, 7.442], [7.454, 7.98, 13.026], [2.138, 1.678, 12.291], [0.279, 1.008, 5.616], [8.934, 2.306, 9.089], [8.55, 8.646, 9.278], [3.622, 2.554, 5.822], [1.468, 7.031, 10.059], [8.148, 2.106, 13.859], [6.678, 7.875, 11.593], [6.201, 0.14, 6.148], [4.479, 6.776, 8.815], [2.549, 7.872, 10.923], [0.667, 1.344, 10.062], [4.22, 1.172, 8.468], [6.037, 3.426, 12.78], [7.399, 4.626, 5.211], [4.439, 8.884, 5.273], [8.222, 4.952, 7.658], [5.248, 6.187, 5.176], [3.133, 1.518, 9.614], [1.017, 6.368, 7.652], [5.783, 4.693, 5.594], [9.318, 7.638, 8.281], [0.238, 5.623, 12.18], [0.134, 4.58, 10.944], [7.038, 0.982, 11.746], [7.236, 2.394, 12.526], [10.364, 0.44, 12.263], [8.778, 4.847, 6.111], [10.289, 8.464, 12.782], [7.301, 9.563, 6.651], [8.658, 9.953, 5.872], [0.206, 3.194, 11.781], [5.557, 0.851, 9.43], [10.303, 7.266, 7.036], [8.263, 3.131, 11.562], [10.142, 0.188, 7.967], [4.367, 7.405, 7.342], [8.324, 3.478, 10.022], [7.586, 9.566, 8.253], [0.325, 8.695, 6.383], [10.347, 1.604, 8.734], [0.586, 2.57, 6.108], [9.275, 4.792, 10.1], [6.732, 8.081, 6.248], [9.619, 9.386, 10.275], [3.901, 7.838, 9.943], [8.266, 9.35, 21.713], [4.766, 6.627, 21.912], [1.267, 8.101, 23.298], [5.003, 7.721, 18.563], [3.008, 1.705, 23.722], [10.013, 0.265, 22.192], [4.76, 4.098, 21.715], [10.013, 5.514, 22.199], [9.18, 2.535, 18.766], [4.768, 8.1, 23.302], [4.291, 2.223, 18.545], [2.835, 7.599, 16.506], [6.514, 0.263, 22.199], [3.003, 0.048, 20.133], [6.512, 1.703, 23.727], [-0.394, 0.178, 20.064], [10.016, 9.396, 23.665], [1.264, 6.626, 21.91], [1.543, 1.885, 16.266], [8.153, 3.86, 19.647], [1.263, 1.377, 21.906], [6.528, 5.362, 20.076], [8.26, 2.85, 23.303], [1.356, 9.42, 19.643], [1.3, 10.348, 17.826], [4.79, 4.051, 14.95], [4.591, 9.449, 19.442], [7.843, 4.315, 15.149], [1.261, 2.849, 23.299], [6.52, 9.396, 23.675], [1.292, 2.923, 18.941], [4.067, 1.639, 15.845], [3.016, 6.957, 23.722], [-0.306, 8.213, 19.314], [6.507, 10.15, 19.89], [4.893, 3.742, 19.637], [8.969, 8.272, 14.192], [3.157, 6.413, 18.018], [10.013, 1.702, 23.723], [3.014, 5.514, 22.197], [8.265, 6.627, 21.911], [2.71, 0.131, 16.351], [2.892, 3.374, 15.574], [8.263, 1.38, 21.91], [6.42, 6.399, 18.273], [8.641, 10.01, 14.948], [3.018, 9.399, 23.673], [10.018, 6.954, 23.726], [8.262, 5.235, 18.084], [0.177, 1.638, 17.898], [4.772, 9.348, 21.717], [4.764, 1.376, 21.913], [2.911, 5.034, 20.035], [8.267, 8.1, 23.3], [6.513, 5.512, 22.2], [4.382, 6.563, 14.259], [1.132, 5.837, 18.391], [3.013, 0.263, 22.196], [6.504, 4.145, 23.676], [1.27, 9.348, 21.712], [9.289, 7.368, 15.985], [4.76, 2.851, 23.301], [6.56, 2.764, 19.916], [2.709, 8.038, 19.344], [8.429, 9.577, 19.474], [8.255, 4.1, 21.718], [6.518, 6.953, 23.727], [1.261, 4.098, 21.716], [2.695, 7.635, 14.497], [10.006, 4.145, 23.672], [3.009, 4.148, 23.673], [4.781, 5.145, 18.228], [1.22, 4.469, 19.714], [2.53, 9.595, 14.722], [2.688, 4.743, 16.794], [0.97, 6.575, 14.606], [6.524, 0.488, 16.582], [2.875, 7.187, 12.352], [7.865, 7.869, 18.515], [5.246, 1.575, 17.2], [9.208, 2.049, 16.119], [5.78, 6.526, 11.729], [9.016, 0.004, 17.726], [6.24, 4.378, 15.89], [4.299, 10.32, 17.629], [10.302, 3.862, 14.561], [2.378, 4.308, 13.813], [3.455, 2.086, 11.234], [3.771, 3.798, 11.37], [6.301, 6.05, 16.337], [8.207, 0.534, 16.258], [0.793, 5.084, 13.742], [10.036, 5.072, 20.092], [4.552, 0.92, 11.887], [4.592, 5.13, 12.826], [9.741, 6.727, 17.872], [6.308, 3.078, 17.064]]}, "run_times": ["melt and quench of 2 cells with the learned potential PET-MAD, 64 runs (169 atoms): 3,075 to 6,263 s each on 4 vCPUs (AMD EPYC, Intel Xeon).", "r²SCAN relaxation, 128 runs (169 atoms): 196 to 2,552 s each on 16 vCPUs (AMD EPYC, Intel Xeon).", "HSE06 single point, 4 runs (169 atoms): 433 to 587 s each on 16 vCPUs (AMD EPYC)."]}